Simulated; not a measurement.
{"formula": "Sr3NiNb2O9", "space_group": "P-3m1", "property": "surface energy and band edges", "of": {"face": "(0 1 -1 2)", "termination": "half a plane of O, with SrNbO at 0.51 Å beneath it as cut"}, "method": {"name": "r²SCAN+U (U = 2.4 eV on Ni) on a slab, with HSE06 for the band edges that are marked so", "program": "dft", "known_error": "Magnets with a gap are untested, and on ten faces of other crystals ionisation energies were on average 0.8 eV too low in r²SCAN and 0.4 eV off in HSE06, and up to 1.7 and 1.1 too low. No slab in those tests had a U."}, "notes": ["The slab was started in the crystal's magnetic order, and no other was tried at the face.", "The moments are sizes, for each element's outermost atoms, however deep those lie. Each is within a sphere whose radius is about 0.4 of its atom's shortest bond, so a change in that bond at the face changes the value by that alone.", "The cut leaves half of one plane on each side, and a face that ends in a whole plane can have very different values.", "The cut breaks 26.6 Sr–O (2.81 to 2.84 Å), 5.9 Nb–O (2.06 Å) and 3.0 Ni–O (2.04 Å) bonds per nm², for the two new faces together.", "With a U, the d or f electrons at a face may have several states, and no other was sought.", "The slab is bare and stoichiometric. A learned potential (PET-OMat) chose its cut and starting positions, from which r²SCAN+U relaxed it, with its middle held. A reconstruction may have been missed.", "The remaining notes are on the crystal's structure and ground state.", "In our tests on oxides of divalent Mn or Ni, the gap in r²SCAN with a U was mostly too narrow, by up to 1.8 eV.", "r²SCAN+U can choose the wrong magnetic order, or give one to a crystal that really has none."], "caution": "Some of these results are doubtful; see the notes after them.", "structure": {"cell": {"a": 5.646, "c": 6.94}, "sites": [["Sr", "1a", 0, 0, 0], ["Sr", "2d", "1/3", "2/3", 0.3356], ["Ni", "1b", 0, 0, 0.5], ["Nb", "2d", "1/3", "2/3", 0.8194], ["O", "3e", 0.5, 0, 0], ["O", "6i", 0.1688, 0.8312, 0.6715]], "relaxed_in": "r²SCAN+U (U = 2.4 eV on Ni)", "starting_structure": "a calculated one, made by putting other elements into a structure from the Materials Project or the Crystallography Open Database and relaxing it with the learned potential PET-OMat", "slab": {"atoms": 90, "thickness_A": 17.0, "surface_cell": {"a": 5.65, "b": 11.99, "gamma": 90.0}}}, "values": {"surface_energy_J_per_m2": 1.06, "ionisation_energy_eV": 5.55, "electron_affinity_eV": 2.46, "ionisation_energy_hse06_eV": 6.25, "electron_affinity_hse06_eV": 2.17, "gap_at_face_eV": 3.09, "tensile_surface_stress_averaged_over_directions_N_per_m": 1.3, "outer_atoms_move_out_from_slab_middle_A": {"O": 0.31}, "moment_within_spheres_of_topmost_atoms_μB": {"Ni": 1.67}, "their_moment_within_spheres_in_the_crystal_μB": {"Ni": 1.71}}, "ground_state": {"method": "r²SCAN+U", "program": "dft", "energy_above_hull_meV_per_atom": 0, "magnetic_order": "antiferromagnetic"}, "notes_on_the_results": {"notes": ["Relaxing moves O atoms by up to 1.3 Å, so the values are of a face that has rearranged, and may no longer end as it was cut.", "Relaxed in a learned potential, the crystal itself gains a little by distorting, which may have lowered this surface energy by up to 0.06 J/m²."]}, "run_times": {"this_property": ["The learned potential PET-OMat, first guess at the structure, which DFT may not use (30 atoms): 10 s on 4 vCPUs (Intel Xeon).", "The learned potential PET-OMat, screening and relaxations of candidate slabs, 4 runs: from 3.5 min (at most 96 atoms, 1 face) to 10 min (at most 200 atoms, 5 faces) on 16 vCPUs (AMD EPYC), summing to 25 min.", "r²SCAN+U relaxation in a fixed cell, 6 runs (spin-polarised, cell with vacuum): from 57 s (60 atoms, 6 k-points, 7 steps) to 6.8 min (150 atoms, 4 k-points, 7 steps) on 16 vCPUs (AMD EPYC), summing to 19 min.", "r²SCAN+U single point, 13 runs (spin-polarised): from 13 s (30 atoms, 40 k-points) to 5.1 min (150 atoms, 6 k-points, cell with vacuum) on 16 vCPUs (AMD EPYC), summing to 23 min.", "r²SCAN+U single point with band energies, 3 runs (spin-polarised, cell with vacuum): from 4.6 min (90 atoms, 8 k-points, bands at 22 k-points) to 14 min (150 atoms, 6 k-points, bands at 17 k-points) on 16 vCPUs (AMD EPYC), summing to 23 min.", "r²SCAN+U single point with band energies, 2 runs (30 atoms, 18 k-points, bands at 1 k-point, spin-polarised): 25 to 26 s each on 4 vCPUs (AMD EPYC).", "HSE06 single point with band energies (30 atoms, 18 k-points, bands at 6 k-points, spin-polarised): 75 s on 16 vCPUs (AMD EPYC).", "HSE06 single point, 3 runs (spin-polarised, cell with vacuum): from 5.1 min (60 atoms, 6 k-points) to 8.8 min (90 atoms, 4 k-points) on 16 vCPUs (AMD EPYC), summing to 21 min.", "Together these used 30 vCPU-hours.", "These runs were for 3 cuts of its faces together."]}}